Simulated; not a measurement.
{"formula": "LaRhAs", "space_group": "P6_3/mmc", "property": "plasma frequency and Fermi velocity", "method": {"name": "r²SCAN", "program": "The DFT code and BoltzTraP2 26.3.1", "known_error": "In our tests on 28 metals, its plasma frequencies missed the measured ones by 13% in the median and were mostly too high, most of all in the magnets Fe and FeSn, at 1.7 and 2.6 times the measured."}, "notes": ["BoltzTraP2 interpolated the bands from 150 irreducible k-points. The sums over the Fermi surface are at 300 K, without spin–orbit coupling. The plasma frequency is Drude's, unscreened. All electrons are taken to have one mean free path λ, which isn't calculated. Correlations that make electrons heavier are left out."], "structure": {"cell": {"a": 4.266, "c": 8.389}, "sites": [["La", "2a", 0, 0, 0], ["Rh", "2c", "1/3", "2/3", 0.25], ["As", "2d", "1/3", "2/3", 0.75]], "relaxed_in": "r²SCAN", "starting_structure": "a calculated one from the Alexandria database"}, "values": {"plasma_frequency_eV": 4.31, "rms_fermi_velocity_1e5_m_per_s": 3.9, "resistivity_times_mean_free_path_1e-16_ohm_m2": 12.7, "lowest_plasma_frequency_eV": 2.58, "highest_plasma_frequency_eV": 4.96, "resistivity_times_mean_free_path_along_best_axis_1e-16_ohm_m2": 10.6, "resistivity_times_mean_free_path_along_worst_axis_1e-16_ohm_m2": 21.1}, "ground_state": {"method": "r²SCAN", "program": "dft", "energy_above_hull_meV_per_atom": 23, "magnetic_order": "none"}, "notes_on_the_results": {"notes": ["The plasma frequency is 4.96 eV in the ab plane and 2.58 along c, with a root mean square of 4.31. On their own k-mesh, these sums have 1.03 states per eV and atom at the Fermi level.", "The resistivity times λ is 10.6 × 10⁻¹⁶ Ω m² in the ab plane and 21.1 along c, with a harmonic mean of 12.7.", "The remaining notes are on the crystal's structure and ground state.", "The crystal lies 23 meV per atom above another structure of this formula, a measured one (COD 1532308) in space group I4_1md."]}, "run_times": {"this_property": ["r²SCAN single point with band energies, 2 runs (6 atoms, 405 k-points): 14 s (bands at 64 k-points) and 16 s (bands at 150 k-points) on 4 vCPUs (Intel Xeon).", "r²SCAN single point with band energies (6 atoms, 405 k-points, bands at 320 k-points): 11 s on 16 vCPUs (Intel Xeon).", "BoltzTraP2, band interpolation and Boltzmann transport, 2 runs (6 atoms, 5 bands): 5 s (64 irreducible k-points) and 5 s (150 irreducible k-points) on 4 vCPUs (AMD EPYC).", "Together these used 5.6 vCPU-minutes."]}}